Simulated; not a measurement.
{"formula": "Na3As", "space_group": "P6_3/mmc", "property": "band gap", "method": {"name": "HSE06, without phonons or spin–orbit coupling, but for the values that name the coupling", "program": "dft"}, "notes": ["In our tests on 16 gaps under 4 eV, HSE06 with the coupling was 0.2 eV narrower than measured on average, and it can be 1 eV narrower in an ionic crystal."], "values": {"band_gap_eV": 0.74, "gap_type": "direct", "valence_top_at": "Γ", "conduction_bottom_at": "Γ", "least_direct_gap_eV": 0.74, "band_gap_with_spin_orbit_eV": 0.67}, "structure": {"cell": {"a": 5.04, "c": 8.976}, "sites": [["Na", "2b", 0, 0, 0.25], ["Na", "4f", "1/3", "2/3", 0.5808], ["As", "2c", "1/3", "2/3", 0.25]], "relaxed_in": "r²SCAN", "starting_structure": "a calculated one from the Materials Project"}, "ground_state": {"method": "r²SCAN", "program": "dft", "energy_above_hull_meV_per_atom": 0, "band_gap_eV": 0.68, "magnetic_order": "none"}, "notes_on_the_results": {"notes": ["The gap with spin–orbit coupling is HSE06's, less the 0.07 eV that the coupling takes from the gap in r²SCAN on this structure."], "on_the_method": {"known_error": "In our tests on 27 semiconductors to which it gave under 1 eV, HSE06 missed the measured gap by 0.2 eV on average."}}, "run_times": {"this_property": ["HSE06 single point with band energies (8 atoms, 81 k-points, bands at 4 k-points): 20 s on 16 vCPUs (AMD EPYC).", "r²SCAN+SOC single point with band energies (8 atoms, 81 k-points, with a search for the band edges over many further k-points): 7 s on 16 vCPUs (AMD EPYC).", "Together these used 7.2 vCPU-minutes.", "Of these, the runs added for a study of the band edges with spin–orbit coupling (methods run: r²SCAN+SOC) used 1.9 vCPU-minutes.", "A calculation may also rest on runs that weren't added for it."]}}